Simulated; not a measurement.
{"formula": "K2Mg5Pb3", "space_group": "I4/mmm", "property": "optical response and colour of a metal", "method": {"name": "r²SCAN", "program": "dft", "known_error": "In our tests on 21 metals, its reflectance near 633 nm missed the measured one by 4 percentage points in the median, but by 19 to 28 in copper, TiN and AuAl₂, and in an earlier test by 38 in VN."}, "notes": ["The spectrum is that of independent particles, without local fields or spin–orbit coupling. The free electrons' damping isn't calculated, but taken as 0.1 eV. The transitions between bands are smeared by 0.1 eV, and their lifetimes, which would smooth peaks and dips, are left out.", "A reflectance is a flat surface's at normal incidence, and the colour is that of its mirror reflection in daylight. They and ε are means over polarisations. The film is free-standing and has that mean ε, and the sunlight is AM1.5G. The sphere is far smaller than the wavelength, and a value for a range is a mean over photon energy. The dip is the lowest clear local minimum from 390 to 750 nm, and its place is only rough.", "The lowest plasmon is taken as the first energy at which ε₁ rises through zero with an ε₂ under 2, or under 5 if that zero is sharp. The strongest peak of energy loss can lie far higher. Over 8 eV ε₁ often grazes zero, so the plasmon can be many eV wide, and another zero could have counted. Its energy hasn't been tested against measurement."], "values": {"unscreened_plasma_energy_of_free_electrons_eV": 1.86, "least_unscreened_plasma_energy_over_polarisations_eV": 0.42, "polarisation_of_plasmon_and_onset": "across c", "lowest_plasmon_eV": 9.89, "interband_onset_eV": null, "reflectance_percent": {"450 nm": 58, "550 nm": 56, "633 nm": 56, "650 nm": 56}, "permittivity_at_633_nm": {"ε1": 10, "ε2": 27}, "dip_in_reflectance": {"wavelength_nm": 480, "reflectance_percent": 54}, "interband_ε2": {"0.5 eV": 8.0, "0.75 eV": 9.2, "1 eV": 8.6, "1.25 eV": 11, "1.5 eV": 19, "2 eV": 26, "3 eV": 23, "5 eV": 1.7}, "colour_CIELAB": {"L*": 79, "a*": 0, "b*": -2, "C*": 2}, "sunlight_absorbed_by_an_opaque_piece_percent": 48, "daylight_through_a_10_nm_film_percent": 16, "width_of_hyperbolic_range_eV": 0.16, "absorption_of_a_small_sphere_in_water_um2_per_um3": {"400 to 700 nm": 9.6, "700 to 1350 nm": 2.5}, "mean_interband_ε2_from_800_to_2500_nm": 11}, "structure": {"cell": {"a": 4.996, "c": 23.908}, "sites": [["K", "4e", 0, 0, 0.3021], ["Mg", "2a", 0, 0, 0], ["Mg", "8g", 0, 0.5, 0.0797], ["Pb", "2b", 0, 0, 0.5], ["Pb", "4e", 0, 0, 0.1439]], "relaxed_in": "r²SCAN", "starting_structure": "a calculated one, made by putting other elements into a structure from the Materials Project or the Crystallography Open Database and relaxing it with the learned potential PET-OMat"}, "ground_state": {"method": "r²SCAN", "program": "dft", "energy_above_hull_meV_per_atom": 0, "magnetic_order": "none"}, "notes_on_the_results": {"notes": ["The free electrons' plasma energy is 1.86 eV (2.3 across c and 0.4 along c). The plasmon is given for light polarised across c, where the crystal conducts best. That polarisation's ε₁ first rises through zero at 0.59 eV, but with an ε₂ of 12 that is too damped to count as a plasmon. The lowest zero that is sharp, or has little loss, is the plasmon at 9.89 eV.", "Up to 8 eV, the mean ε₂ of the transitions between bands has a local peak of 28 at 2.2 eV. For light polarised across c, the ε₂ of the transitions between bands is already over 1 at 0.3 eV, the lowest energy that is looked at, so no onset is given. A clear window, in which it stays under 1 just above the plasmon, is looked for only where the plasmon lies under 5 eV.", "The absorption of a small sphere of it in water has no strong, clear peak between 0.5 and 5 eV, but rises to 271 μm² per μm³ by 5 eV. The sphere's plasmon needs ε₁ near −3.5 and a small ε₂.", "From 0.3 eV, the lowest energy that is looked at, to 0.46 eV the crystal is hyperbolic: ε₁ is negative for one polarisation and positive for another, and in both larger in size than ε₂. The loss matters least at 0.36 eV, where ε is −43 + 31i across c and 18 + 3.5i along c. Its upper end is set by the negative ε₁, and just beyond it ε is −15 + 16i across c.", "The remaining notes are on the crystal's structure and ground state.", "Spin–orbit coupling takes the ground state's density of states at the Fermi level from 0.34 to 0.17 per eV per atom."]}, "run_times": {"this_property": ["r²SCAN single point with independent-particle optics (10 atoms, 243 k-points, 136 bands, k·p interpolation between the k-points): 53 s on 4 vCPUs (Intel Xeon)."]}}